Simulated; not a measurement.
{"formula": "MoSeS", "space_group": "P-6m2", "property": "point defect", "of": {"defect": "Se on Mo's site", "site": ["Mo", "1a", 0, 0, 0]}, "method": {"name": "HSE06 supercell at one k-point, with the atoms held where r²SCAN+rVV10 left them after a search in PBEsol, and corrected for its size", "program": "VASP 6.6.1, with our DFT code for the band gap and the permittivities, and pydefect 0.10.1 for the correction", "known_error": "This sort of defect wasn't checked systematically, but donors' levels deeper than 0.1 eV were 0.3 eV from measured ones on average, and anion vacancies' 0.5 eV."}, "notes": ["Charges from +2 to −2 were calculated, in a supercell of 54 atoms whose images lie 9.7 Å apart. There, at one mean-value k-point, away from Γ, VASP relaxed 16 defect structures with PBEsol, and then, with r²SCAN+rVV10, the best at each charge that the defect held. A relaxation stops, often at its first step in the second functional, once it is predicted to gain under 4 meV more in the first or 8 meV in the second, and that gain is counted. One that runs out of steps may have up to 50 meV left. The size correction (after Kumagai and Oba) uses a static permittivity of 6.4 to 15.8 by axis. Of two sites it is on the one that is lowest at a charge of +2, by 0.07 eV in PBEsol. Its other charges were started only there, and on another site its levels may differ.", "Only the nearest neighbours are listed, so longer bonds may be left out."], "caution": "Some of these results are doubtful; see the notes after them.", "structure": {"cell": {"a": 3.237, "c": 12.766}, "sites": [["Mo", "1a", 0, 0, 0], ["Mo", "1d", "1/3", "2/3", 0.5], ["Se", "2g", 0, 0, 0.3683], ["S", "2h", "1/3", "2/3", 0.1204]], "relaxed_in": "r²SCAN+rVV10", "starting_structure": "a calculated one from the Alexandria database"}, "values": {"host_band_gap_eV": 0.99, "stable_charges": [0, -1], "further_charges_may_be_stable": true, "transition_levels": [{"charges": "0/-1", "above_valence_band_eV": 0.67, "below_conduction_band_eV": 0.32}]}, "ground_state": {"method": "r²SCAN+rVV10", "program": "our DFT code", "energy_above_hull_meV_per_atom": 13, "magnetic_order": "none"}, "notes_on_the_results": {"notes": ["VASP then ran HSE06 on three of the defect's structures and on the perfect cell, with the atoms held. Those are the states that were stable in r²SCAN or might become so, and the hybrid hasn't tested any other charge. The valence-band top is the perfect cell's highest level, moved by r²SCAN's step from its k-point to the true top, and the gap of 1.0 eV is HSE06's by our DFT code.", "As the Fermi level rises through the gap, the defect's charge seems to go from 0 to −1. (0/−1) lies 0.67 eV above the valence-band top and 0.32 eV below the conduction-band bottom. No positive state was found to be stable in the gap.", "Counting from the valence-band top, the study from r²SCAN+rVV10's energies, in the same gap, has (0/−1) at 0.67 eV.", "At a charge of 0, it has 4 S at 2.40 Å and 2 Mo at 2.76 Å, where Mo had 6 S at 2.42 Å (of which 2 S are now 3.02 Å away), and lies 0.6 Å off the site. At a charge of −1, with one unpaired electron and 68% of the atoms' spin on two Mo, it has 4 S at 2.41 Å and 2 Mo at 2.75 Å, where Mo had 6 S at 2.42 Å (of which 2 S are now 3.04 Å away), and lies 0.6 Å off the site.", "The study in r²SCAN has this doubt. By a count of its electrons it could be a donor, but no run at a positive charge gave a state that is counted. r²SCAN's valence band lies above HSE06's, and may cover a donor level. So any level near that band may be wrong, and a positive charge may be stable.", "The study in r²SCAN has these doubts, which the hybrid hasn't tested. A separate search, for the crystal's doping limits, found this defect lower, with a formation energy at the valence-band top of 3.47 eV at a charge of +1, though perhaps on another site. So a stable charge or a level may be missing or wrong here.", "The remaining notes are on the crystal's structure and ground state.", "At its size, the gap in r²SCAN+rVV10 is typically 20 to 40% too narrow, by our tests, and can be under half the real one."]}, "run_times": {"this_property": ["Our DFT code, r²SCAN single point, 2 runs (6 atoms): 5 s (98 k-points) and 7 s (432 k-points) on 4 vCPUs (AMD EPYC).", "Our DFT code, r²SCAN single point with band energies, 3 runs (6 atoms): from 6 s (300 k-points, bands at 13 k-points) to 13 s (300 k-points, bands at 124 k-points) on 4 vCPUs (AMD EPYC), summing to 30 s.", "Our DFT code, HSE06 single point with band energies (6 atoms, 243 k-points, bands at 2 k-points): 40 s on 16 vCPUs (AMD EPYC).", "Our DFT code, HSE06 single point (6 atoms, 243 k-points): 28 s on 16 vCPUs (AMD EPYC).", "Our DFT code, r²SCAN DFPT Γ-point phonons, permittivity and Born charges with their ground state (6 atoms, 300 k-points, further k-points of its own for the field's response): 24 s on 16 vCPUs (AMD EPYC).", "pydefect, finite-size charge corrections, 16 runs: 2 to 3 s each on 4 vCPUs (AMD EPYC), summing to 37 s.", "Its runs, timed or not, include those on the perfect crystal, and the semilocal search for the defect's structures."]}}